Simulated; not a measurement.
{"formula": "Co2Ge", "space_group": "P6_3/mmc", "property": "a calculation that gave no result", "of": {"calculation": "a slab", "settings": {"faces": 3, "most_electrons": 2100, "hybrid_electrons": 1200, "states": true, "thickness": 12, "hybrid": false}, "face": "(1 0 -1 1)", "cut": "3 of 3"}, "method": {"name": "a slab, for the crystal as relaxed in r²SCAN", "program": "dft"}, "notes": ["The remaining notes are on the crystal's structure and ground state.", "A real form can lie above another if it is made at high pressure or temperature. DFT can also misrank two forms, as r²SCAN puts rutile above anatase, and hcp Co above bcc.", "r²SCAN puts the magnetic metals Cr, Fe and Co too low in energy beside many of their compounds, so one that has been made can seem unstable, most of all where that element is among its competing phases.", "r²SCAN can give a metal moments that are too large, or that the real one lacks, and can choose the wrong order."], "caution": "The crystal's structure or ground state is in some doubt; see the notes after the results.", "structure": {"cell": {"a": 4.034, "c": 4.901}, "sites": [["Co", "2a", 0, 0, 0], ["Co", "2c", "1/3", "2/3", 0.25], ["Ge", "2d", "1/3", "2/3", 0.75]], "relaxed_in": "r²SCAN", "starting_structure": "a calculated one from the Materials Project"}, "ground_state": {"method": "r²SCAN", "program": "dft", "energy_above_hull_meV_per_atom": 138, "magnetic_order": "antiferromagnetic"}, "notes_on_the_results": {"notes": ["The slab of (1 0 -1 1) gave no values. A run needed more time or memory than it was given.", "The remaining notes are on the crystal's structure and ground state.", "Another structure of this formula, one from the Materials Project in space group Pnma, lies 56 meV per atom below the crystal.", "In its magnetic order, a distortion strains the crystal by up to 1.3% and shifts atoms by up to 0.09 Å, which is averaged out in the structure that is given."]}, "run_times": {"this_calculation": ["The learned potential PET-OMat, first guess at the structure, which DFT may not use (12 atoms): 9 s on 4 vCPUs (AMD EPYC).", "The learned potential PET-OMat, screening and relaxations of candidate slabs, 4 runs (at most 96 atoms): from 68 s (1 face) to 6.1 min (11 faces) on 16 vCPUs, summing to 11 min.", "r²SCAN relaxation in a fixed cell, with its SCF unconverged, 4 runs (84 atoms, 20 k-points, spin-polarised, cell with vacuum): 50 min to 2.0 h each on 32 vCPUs (AMD EPYC), summing to 5.7 h.", "r²SCAN relaxation in a fixed cell, with its SCF unconverged, 7 runs (spin-polarised, cell with vacuum): from 30 min (48 atoms, 30 k-points) to 4.6 h (72 atoms, 24 k-points) on 16 vCPUs (AMD EPYC), summing to 11 h.", "r²SCAN relaxation in a fixed cell, out of memory, 6 runs (spin-polarised, cell with vacuum): from 6 s (84 atoms, 20 k-points) to 9 s (48 atoms, 30 k-points) on 32 vCPUs (AMD EPYC), summing to 40 s.", "r²SCAN relaxation in a fixed cell, unfinished, 2 runs (72 atoms, 24 k-points, spin-polarised, cell with vacuum): 6.9 to 7.1 h each on 16 vCPUs (AMD EPYC).", "Together these used 583 vCPU-hours."]}}